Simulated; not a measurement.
{"formula": "KAl(CO3)(OH)2", "space_group": "Cmcm", "property": "relaxed structure and formation energy", "method": {"name": "r²SCAN", "program": "dft", "known_error": "On oxides and halides in our tests, it missed measured formation enthalpies by 0.07 eV per atom and volumes by 1% on average. Its competing phases and elements may have used any of our builds. Put on one zero, their energies agreed within 0.13 meV per atom in nine of ten, but about one magnetic run in fifty ended in another state."}, "notes": ["A learned potential took the relaxation's first steps, and DFT finished it. No distortion of lower symmetry was looked for, except any that an order of spins or orbitals brings, so the crystal may be unstable against one.", "The hull is built from a list of measured and predicted phases of these elements, in the same method. Most of those were relaxed by a learned potential and then loosely by DFT, which in a few left the potential's cell as it was.", "The formation energy leaves out zero-point energy, which matters with so much hydrogen.", "A label such as O1 counts that element's sites, in the structure's order.", "Our list of phases has no other structure of this formula, so none was compared.", "The gap in r²SCAN is typically 20 to 30% too narrow, by our tests."], "values": {"formation_energy_eV_per_atom": -1.992, "energy_above_hull_meV_per_atom": 0, "cohesive_energy_eV_per_atom": 5.09, "band_gap_eV": 5.99, "gap_is_direct": true, "least_direct_gap_eV": 5.99, "density_g_per_cm3": 2.51, "volume_Å3_per_atom": 10.58, "magnetic_order": "none", "dimensions_of_bonding": 3, "is_polar": false, "nearest_neighbours_Å": {"H–O": 0.97, "C–O": 1.27, "Al–O": 1.89, "K–O": 2.77}, "neighbours": {"K": "10 O (6 at 2.77 to 2.83 and 4 at 3.33 Å) and 4 C (2 at 3.20 and 2 at 3.22 Å) [2 more O at 3.67 Å]", "Al": "6 O (4 at 1.89 and 2 at 1.92 Å) [AlO₆ octahedron, angles 83 to 97°]", "H": "1 O at 0.97 Å, facing 1 O at 1.80 Å (O–H···O 167°)", "C": "3 O (1 at 1.27 and 2 at 1.29 Å) and 4 K (2 at 3.20 and 2 at 3.22 Å)", "O1": "1 C at 1.27 Å and 2 K at 2.83 Å", "O2": "1 C at 1.29 Å, 1 Al at 1.92 Å (C–O–Al 128°) and 3 K (1 at 2.77 and 2 at 3.33 Å)", "O3": "1 H at 0.97 Å, 2 Al at 1.89 Å (Al–O–Al 96°) and 1 K at 2.78 Å"}, "shortest_distances_of_other_pairs_Å": {"Al–Al": 2.82, "K–Al": 3.92}, "lowest_mixture_of_other_formulas": [{"formula": "KHCO3", "space_group": "P-1", "share_of_atoms": 0.6, "formation_energy_eV_per_atom": -1.629, "structure_is_from": "the Materials Project"}, {"formula": "AlO(OH)", "space_group": "Pnma", "share_of_atoms": 0.4, "formation_energy_eV_per_atom": -2.498, "structure_is_from": "the Materials Project"}], "energy_above_that_mixture_meV_per_atom": -16}, "structure": {"cell": {"a": 6.272, "b": 11.956, "c": 5.641}, "sites": [["K", "4c", 0, 0.3419, 0.25], ["Al", "4a", 0, 0, 0], ["H", "8g", 0.2127, 0.5803, 0.25], ["C", "4c", 0, 0.788, 0.25], ["O", "4c", 0, 0.6819, 0.25], ["O", "8f", 0, 0.1584, 0.5505], ["O", "8g", 0.1998, 0.0131, 0.25]], "relaxed_in": "r²SCAN", "before_relaxation": {"source": "a calculated one from the Materials Project", "space_group": "Cmcm", "cell": {"a": 6.461, "b": 12.001, "c": 5.722}, "sites": [["K", "4c", 0, 0.3467, 0.25], ["Al", "4a", 0, 0, 0], ["H", "8g", 0.2189, 0.583, 0.25], ["C", "4c", 0, 0.7878, 0.25], ["O", "4c", 0, 0.6811, 0.25], ["O", "8f", 0, 0.1584, 0.5516], ["O", "8g", 0.1961, 0.0148, 0.25]]}}, "notes_on_the_results": {"notes": ["Through its 6 O, Al shares edges with 2 Al, and corners with 2 C. Through its 3 O, C shares corners with 2 Al. That count leaves out K.", "The formation energy is relative to bcc K, fcc Al, H₂ molecules, graphite and O₂ molecules.", "The relaxed crystal is itself among the listed phases, one from the Materials Project, and the Materials Project or the COD lists a sample in its space group.", "No moments survive from a start with parallel spins.", "The band gap is direct, at Γ."]}, "run_times": {"relaxation_and_ground_state": ["r²SCAN single point, 2 runs (20 atoms): 13 s (48 k-points, spin-polarised) and 13 s (200 k-points) on 4 vCPUs (AMD EPYC).", "r²SCAN relaxation (20 atoms, 48 k-points, 8 steps): 17 s on 4 vCPUs (AMD EPYC).", "r²SCAN single point with band energies (20 atoms, 48 k-points, bands at 58 k-points): 7 s on 16 vCPUs (AMD EPYC).", "r²SCAN single point with band energies (20 atoms, 48 k-points, bands at 4 k-points): 6 s on 4 vCPUs (AMD EPYC).", "Together these used 5.1 vCPU-minutes."]}}